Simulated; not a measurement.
{"guest": "As", "face": "ε-TaN(10-11)", "about": "As in place of Ta, from the face inwards. That bears on whether it gathers at the face of a growing film of TaN, or is buried in it. The face was cut from the crystal with a = 5.21, c = 2.91 Å, with N outermost.", "method": "Plane-wave PAW DFT in VASP 6.6.1, with its usual datasets at 450 eV. rev-vdW-DF2 made the structures, from the proposals of the learned potential PET-MAD. RPBE, BEEF-vdW and r²SCAN+rVV10 are single points on those, with all lengths scaled to each one's own lattice. The face is an ideal one, in a small cell with no other defect, and energies are electronic unless they say otherwise. The slab is Ta45N45, 11.6 Å thick with its lowest 33 atoms held, in a cell of 0.84 nm² by 25.2 Å. Its k-mesh is 2×2 shifted for structures and 4×4 shifted for energies, which are extrapolated from a Gaussian smearing of 0.2 eV, and have a dipole correction. The slab's runs have no spin, and each state was tested for a magnet from one start in rev-vdW-DF2. Against rev-vdW-DF2's, lengths are +0.8% in RPBE, +0.4% in BEEF-vdW, -0.2% in r²SCAN+rVV10. The guest is counted from AsH3 less 3/2 H2, in the gas, and the atom that it replaces from solid Ta, which needn't be in equilibrium with this compound.", "search": "One Ta atom was replaced in each of 4 of its planes, which belong to 2 unlike sublattices. Energies are compared within each. At each site, PET-MAD relaxed 32 starts up to 1.5 Å off the site, and DFT the lowest one or two that stayed within 2.4 Å of it and left the other atoms on theirs. Any structure in which whole planes of the film had slid was set aside, even if lower, since these values are for the unfaulted film. The guest may be lower between the atoms, on top of the face, or where a neighbour has filled the site, none of which is sought here, and nor is any barrier.", "known_errors": ["Our check against measurements, mostly quoted ones, had only lone atoms in pure metals, with no halogen and only two on a lattice site. It added the interstitials' zero-point energies. For the deepest H's energy against the enthalpy of solution in the bulk, in 14 cases (H), rev-vdW-DF2 was off by a mean 0.11 eV (24% of their mean size), and by 21% in the changes between them, which met our mark. The first figure is 42% in RPBE, 52% in BEEF-vdW and 23% in r²SCAN+rVV10. For the face's state against the deepest, beside the enthalpy of segregation, in 15 cases (C, S, Si and H), rev-vdW-DF2 was off by a mean 0.29 eV (23% of their mean size), and by 56% in the changes between them, which missed our mark. The first figure is 25% in RPBE, 25% in BEEF-vdW and 30% in r²SCAN+rVV10. Those on a lattice site were off by 0.70 eV (50%) and 0.75 eV (79%), against measurements that we had marked beforehand as weak.", "In random samples, the differences between a case's states and tops moved by a mean 0.01 eV (1% of their mean size) and at most 0.10 eV, in 174 cases, with two more k-points each way in rev-vdW-DF2. Lone atoms' formation energies then moved by a mean 0.01 eV (1% of their mean size) and at most 0.14 eV, in 171 cases. The Bader charges' grid wasn't tested.", "Our DFT code, a second code with its own datasets, differed on the energies between states and tops by a mean 0.02 eV (1% of their mean size) and at most 0.14 eV, in 122 cases, and in r²SCAN+rVV10 by a mean 0.02 eV (1% of their mean size) and at most 0.15 eV, in 122 cases. It didn't repeat the formation energies.", "On lattice sites, a larger slab moved those differences in rev-vdW-DF2 by a mean 0.11 eV (13% of their mean size) and at most 0.53 eV, in 18 cases, and the formation energies by a mean 0.09 eV (5% of their mean size) and at most 0.59 eV, in 20 cases.", "Between the atoms, a larger slab moved those differences in rev-vdW-DF2 by a mean 0.08 eV (4% of their mean size) and at most 0.37 eV, in 9 cases, and the formation energies by a mean 0.05 eV (4% of their mean size) and at most 0.20 eV, in 9 cases.", "With three times the starts, on the same potential, 1 of 119 states and 1 of 15 tops were new or over 0.05 eV lower."], "sites": [{"site_under_the_outermost_atoms_Å": 0.6, "sublattice": "A", "the_guest_lies": "beside or over the vacancy, rather than in it", "formation_energy_eV": {"rev-vdW-DF2": 0.81, "RPBE": 1.06, "BEEF-vdW": 0.62, "r²SCAN+rVV10": 1.08, "range": "0.46 eV, 52% of their mean size", "signs": "agree"}, "energy_over_that_at_3.7_Å_eV": {"rev-vdW-DF2": -4.15, "RPBE": -4.12, "BEEF-vdW": -4.26, "r²SCAN+rVV10": -4.62, "range": "0.50 eV, 12% of their mean size", "signs": "agree"}, "in_rev-vdW-DF2": {"move_off_the_site_Å": 1.13, "height_over_the_clean_face's_outermost_atoms_Å": 0.27, "nearest_neighbours_Å": {"N": [1.9], "Ta": [2.72, 2.82]}, "bader_charge_e": 0.23, "largest_move_of_a_film_atom_Å": 0.23, "it_and_its_neighbours_Å": "As 0.00 0.00 0.27; N -0.53 1.81 0.07; Ta 2.16 -0.70 -1.21; Ta 1.14 2.30 -0.90"}}, {"site_under_the_outermost_atoms_Å": 0.9, "sublattice": "B", "the_guest_lies": "beside or over the vacancy, rather than in it", "formation_energy_eV": {"rev-vdW-DF2": 1.62, "RPBE": 1.75, "BEEF-vdW": 1.41, "r²SCAN+rVV10": 1.88, "range": "0.47 eV, 28% of their mean size", "signs": "agree"}, "energy_over_that_at_3.3_Å_eV": {"rev-vdW-DF2": -1.9, "RPBE": -2.18, "BEEF-vdW": -2.21, "r²SCAN+rVV10": -2.26, "range": "0.36 eV, 17% of their mean size", "signs": "agree"}, "in_rev-vdW-DF2": {"move_off_the_site_Å": 1.64, "height_over_the_clean_face's_outermost_atoms_Å": 0.12, "nearest_neighbours_Å": {"N": [2.05], "Ta": [2.64, 2.66]}, "bader_charge_e": -0.13, "largest_move_of_a_film_atom_Å": 1.15, "it_and_its_neighbours_Å": "As 0.00 0.00 0.12; N -0.43 0.66 -1.77; Ta -1.46 2.10 -0.52; Ta 1.48 1.74 -1.24"}}, {"site_under_the_outermost_atoms_Å": 3.3, "sublattice": "B", "the_guest_lies": "in the site", "formation_energy_eV": {"rev-vdW-DF2": 3.53, "RPBE": 3.93, "BEEF-vdW": 3.62, "r²SCAN+rVV10": 4.15, "range": "0.62 eV, 16% of their mean size", "signs": "agree"}, "in_rev-vdW-DF2": {"move_off_the_site_Å": 0.12, "height_over_the_clean_face's_outermost_atoms_Å": -3.34, "nearest_neighbours_Å": {"N": [2.04, 2.07, 2.36], "Ta": [2.79]}, "bader_charge_e": 0.48, "largest_move_of_a_film_atom_Å": 0.2, "it_and_its_neighbours_Å": "As 0.00 0.00 -3.34; N 1.61 -1.26 -3.30; N -0.12 1.82 -4.31; N -1.95 -0.77 -2.25; Ta 0.71 1.15 -0.90"}}, {"site_under_the_outermost_atoms_Å": 3.7, "sublattice": "A", "the_guest_lies": "in the site", "formation_energy_eV": {"rev-vdW-DF2": 4.96, "RPBE": 5.18, "BEEF-vdW": 4.88, "r²SCAN+rVV10": 5.7, "range": "0.82 eV, 16% of their mean size", "signs": "agree"}, "in_rev-vdW-DF2": {"move_off_the_site_Å": 0.28, "height_over_the_clean_face's_outermost_atoms_Å": -3.65, "nearest_neighbours_Å": {"N": [2.08, 2.22, 2.24, 2.26, 2.39, 2.52], "Ta": [2.81]}, "bader_charge_e": 0.89, "largest_move_of_a_film_atom_Å": 0.26, "it_and_its_neighbours_Å": "As 0.00 0.00 -3.65; N 0.89 1.84 -3.25; N -0.05 0.49 -5.81; N -0.81 0.14 -1.56; N -1.79 -1.22 -4.30; N 1.86 -0.64 -2.29; N 0.90 -2.02 -4.84; Ta -2.69 0.19 -2.86"}}], "doubts": ["Some of these results are doubtful; see the notes after them."], "notes_on_the_results": {"doubts": ["The state at 0.6 Å isn't the lowest that was found. A structure with the guest over 2.4 Å from the site lies 0.28 eV lower, in rev-vdW-DF2 on the structures' mesh, and such structures weren't sought for themselves.", "The state at 0.9 Å isn't the lowest that was found. A structure with one of the film's atoms moved by over 1.5 Å lies 0.47 eV lower, in rev-vdW-DF2 on the structures' mesh, and such structures weren't sought for themselves.", "The state at 3.7 Å isn't the lowest that was found. A structure with one of the film's atoms moved by over 1.5 Å lies 0.68 eV lower, in rev-vdW-DF2 on the structures' mesh, and such structures weren't sought for themselves."]}, "run_times": ["rev-vdW-DF2 single points on a crystal at several volumes in VASP, 2 runs (1 to 6 atoms): 398 to 472 s each on 16 vCPUs (AMD EPYC).", "RPBE single points on a crystal at several volumes in VASP, 2 runs (1 to 6 atoms): 25 to 100 s each on 16 vCPUs (AMD EPYC).", "BEEF-vdW single points on a crystal at several volumes in VASP, 2 runs (1 to 6 atoms): 386 to 478 s each on 16 vCPUs (AMD EPYC).", "r²SCAN+rVV10 single points on a crystal at several volumes in VASP, 2 runs (1 to 6 atoms): 97 to 345 s each on 16 vCPUs (AMD EPYC, Intel Xeon).", "a search with the learned potential PET-MAD, 5 runs (90 atoms): 82 to 169 s each on 16 vCPUs (AMD EPYC).", "rev-vdW-DF2 relaxation of a slab in VASP, with the learned potential PET-MAD choosing the steps, 9 runs (90 atoms): 574 to 1,571 s each on 16 vCPUs (AMD EPYC, Intel Xeon).", "rev-vdW-DF2 single point on a slab in VASP, with Bader's charges by critic2, 5 runs (90 atoms): 949 to 1,409 s each on 16 vCPUs (AMD EPYC).", "RPBE, BEEF-vdW and r²SCAN+rVV10 single points on a slab in VASP, 5 runs (90 atoms): 3,470 to 7,701 s each on 16 vCPUs (AMD EPYC, Intel Xeon).", "rev-vdW-DF2 test for spin in VASP, 5 runs (90 atoms): 1,001 to 1,635 s each on 16 vCPUs (AMD EPYC, Intel Xeon).", "rev-vdW-DF2 relaxation of a molecule, and its single points in four functionals, in VASP, 2 runs (2 to 4 atoms): 132 to 254 s each on 16 vCPUs (AMD EPYC)."]}